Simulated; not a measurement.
{"formula": "Bi14MoO24", "space_group": "P1", "property": "elastic stiffness", "method": {"name": "r²SCAN, from the stresses under small strains with the atoms relaxed, at 0 K", "program": "dft", "known_error": "In our tests of r²SCAN on semiconductors and insulators without moments, the bulk modulus was typically 6% from the measured one (167 crystals), and the shear modulus 4%, mostly too high (57)."}, "notes": ["The values leave out spin–orbit coupling.", "The remaining notes are on the crystal's structure and ground state.", "With spin–orbit coupling a gap in r²SCAN is usually too narrow, so it needn't be nearer the real one than the gap without."], "caution": "Some of these results are doubtful; see the notes after them.", "values": {"bulk_modulus_GPa": null, "shear_modulus_GPa": null, "young_modulus_GPa": null, "poisson_ratio": null, "elastically_stable": null, "elastic_constants_GPa": null, "density_g_per_cm3": 8.5}, "structure": {"cell": {"a": 8.767, "b": 8.793, "c": 10.585, "alpha": 65.77, "beta": 65.8, "gamma": 89.85}, "sites": [["Bi", "1a", 0, 0, 0], ["Bi", "1a", 0.0249, 0.4947, 0.6617], ["Bi", "1a", 0.1157, 0.9342, 0.3539], ["Bi", "1a", 0.1979, 0.4081, 0.9973], ["Bi", "1a", 0.25, 0.8349, 0.6611], ["Bi", "1a", 0.3368, 0.339, 0.3229], ["Bi", "1a", 0.4061, 0.8055, 0.0034], ["Bi", "1a", 0.5345, 0.7504, 0.318], ["Bi", "1a", 0.5992, 0.2128, -0.0007], ["Bi", "1a", 0.6788, 0.7156, 0.6681], ["Bi", "1a", 0.745, 0.1459, 0.3212], ["Bi", "1a", 0.8145, 0.6225, 0.9784], ["Bi", "1a", 0.9042, 0.0591, 0.6675], ["Bi", "1a", 0.942, 0.5545, 0.3175], ["Mo", "1a", 0.4839, 0.3031, 0.6315], ["O", "1a", 0.0099, 0.8743, 0.8229], ["O", "1a", 0.0727, 0.5807, 0.816], ["O", "1a", 0.0896, 0.399, 0.4183], ["O", "1a", 0.1386, 0.7688, 0.1698], ["O", "1a", 0.1646, 0.0316, 0.5088], ["O", "1a", 0.226, 0.7328, 0.5081], ["O", "1a", 0.2713, 0.209, 0.6973], ["O", "1a", 0.2882, 0.2733, 0.1709], ["O", "1a", 0.3545, 0.6484, 0.9067], ["O", "1a", 0.4717, 0.9462, 0.1619], ["O", "1a", 0.4674, 0.6065, 0.1565], ["O", "1a", 0.4873, 0.4663, 0.6887], ["O", "1a", 0.581, 0.3951, 0.4268], ["O", "1a", 0.5886, 0.9032, 0.4164], ["O", "1a", 0.5984, 0.1497, 0.7002], ["O", "1a", 0.645, 0.2733, 0.1527], ["O", "1a", 0.711, 0.8171, 0.8247], ["O", "1a", 0.769, 0.516, 0.8177], ["O", "1a", 0.7994, 0.7841, 0.1472], ["O", "1a", 0.8468, 0.1549, 0.9057], ["O", "1a", 0.8663, 0.9766, 0.5079], ["O", "1a", 0.9229, 0.6742, 0.5084], ["O", "1a", 0.9603, 0.0917, 0.1755], ["O", "1a", 0.9832, 0.4619, 0.1449]], "relaxed_in": "r²SCAN", "starting_structure": "a calculated one from the Materials Project"}, "ground_state": {"method": "r²SCAN", "program": "dft", "energy_above_hull_meV_per_atom": 0, "magnetic_order": "none"}, "notes_on_the_results": {"notes": ["A strain of about 1% moves atoms by up to 1.15 Å, too far for the stresses to be taken as linear in it, so there are no reliable elastic constants. The crystal is very soft along that motion, or unstable. Atoms of the site O7, counting that element's sites in the structure's order, move furthest, one of them roughly along [1−10], under the strain ε₄ = +1.5% (x along a and y in the plane of a and b).", "A linear fit to the stresses all the same gives, in GPa, C₁₁ = 75.7, C₁₂ = 21.7, C₁₃ = 36.0, C₂₂ = 79.1, C₂₃ = 36.1, C₃₃ = 86.2, C₄₄ = 11.8, C₅₅ = 13.8, C₆₆ = 20.9, C₁₄ = −3.6, C₁₅ = −4.0, C₁₆ = −1.9, C₂₄ = 4.4, C₂₅ = 2.8, C₂₆ = 4.7, C₃₄ = 1.4, C₃₅ = 0.6, C₃₆ = −1.1, C₄₅ = 2.5, C₄₆ = 3.5, C₅₆ = −0.8 (atoms relaxed under strains of about 1%, x along a and y in the plane of a and b). Hill's mean of those gives a bulk modulus of 47.1 GPa and a shear modulus of 17.6 GPa. These numbers may be far off, and don't count as results.", "The remaining notes are on the crystal's structure and ground state.", "The ground state's band edges weren't searched for again with spin–orbit coupling, so its gap with that may be too wide.", "Without spin–orbit coupling, a wide gap in r²SCAN of an oxide of Bi is typically within about 10% of the measured edge of absorption."]}, "run_times": {"this_property": ["r²SCAN relaxation in a fixed cell for the elastic constants, 7 runs (39 atoms, 36 k-points): from 9 s (8 steps) to 14 s (13 steps) on one H100 GPU, summing to 75 s.", "r²SCAN relaxation in a fixed cell for the elastic constants, 5 runs (39 atoms, 36 k-points): from 1.9 min (7 steps) to 2.6 min (9 steps) on 16 vCPUs (AMD EPYC), summing to 11 min.", "Together these used 2.9 vCPU-hours and 75 s of an H100."]}}